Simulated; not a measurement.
{"what": "Modifying a surface, as before an etch: added Cl, on bare NiAl(110)", "coverage": "8 Cl atoms in the cell, which is 8.7 per nm², or 1 for each (1×1) cell of the unreconstructed face", "series": "The coverage changes, through 1, 4, 8, 12 and 16 in the cell.", "method": "Plane-wave PAW DFT in our DFT code, with a smooth cutoff centred on 570 eV, a Γ-centred 3×3 mesh, a dipole correction, and Gaussian smearing of 0.2 eV, extrapolated to zero. Slabs and gases were relaxed in r²SCAN+rVV10. RPBE and rev-vdW-DF2 are single points on the r²SCAN+rVV10 structures and lattice, and of those only rev-vdW-DF2 has dispersion. The cell keeps the untreated lattice, so a modified layer can be strained. Energies have no zero-point, thermal or spin–orbit terms, and none is a barrier. Each slab's energy had a search for lower electronic states, spin-polarised ones included. Each gas is the lowest of a few shapes, in each functional's own lowest spin, which needn't be the measured ground state.", "starting_surface": "Al₃₂Ni₃₂, over 92.4 Å². The slab was cut from the bulk crystal, with 4 atomic layers. The lowest 2 are held at the bulk's places.", "search": "Basin hopping with short anneals, on the learned potentials PET-MAD-XS and PET-MAD-S (1.6), which have no spin, tried 12,007 structures, with the added atoms on the surface, in its bonds and beneath it. The lowest structures at a lower coverage (repeated at other sites) and with other added elements were also tried here, first on a learned potential. The surface's own atoms could move, but none was added or lost. A structure didn't count if a molecule had come off, if two like added atoms had bonded, if one lay among the held atoms, or if it stood over 6 Å above the starting top. DFT calculated 16 of them and relaxed 3, with PET-MAD-S choosing the optimiser's steps. DFT ranked them without spin, apart from the few that had a search for lower states, and then tried 10 of the others again with spin. The lowest in this cell needn't be the real surface's form, nor one that it can reach.", "known_errors": "This kind's check against measurements passed for structures, and missed for energies and levels. In r²SCAN+rVV10, 25 bond lengths of adatoms on metals, Si and Ge were off by a mean 1.3% (0.03 Å), and the commonest site was right in all 30 layers, though for I on Ni(100) the lowest structure was a rebuilt one, and not the measured overlayer. It overbound H, O, Cl and I on metals by a mean 12% of the bond to the free atom (0.41 eV in 14 cases, against a mark of 8%), and by 28% in the four with a halogen. On those 14, rev-vdW-DF2 erred by 12% and RPBE by 5%. They take the lowest calculated coverage, which can be below the measured one. In r²SCAN+rVV10, eight changes of a work function, ionisation energy or electron affinity were off by a mean 38% (0.51 eV, against a mark of 25%), and 11 of 12 measured signs were right. The largest error was 87% (2.6 eV), for O on diamond, where the search found a rebuilt layer that the real surface needn't have. Against nine measured enthalpies of reactions among main-group gases, the bare electronic energies were off by a mean 2% (0.16 eV) in r²SCAN+rVV10, 8% in RPBE, 5% in rev-vdW-DF2 and 2% in HSE06. Against four of tungsten's fluorides, which also lack spin–orbit coupling, r²SCAN+rVV10 overbound by a mean 7% (0.9 eV). Removal energies haven't been checked against measurements, and aren't etch rates. They can jump by several eV between coverages, with how well the hole heals. Of about 1,600 whose remaining atoms another calculation also reached, a fifth were over 10% lower with the rest in its lowest known form. RPBE's removal energies can be far below the others'. In one test each on Si, TiN and HfO₂, relaxing the slabs in RPBE at its own volume raised them by 1, 5 and 19% (up to 0.65 eV), which closed under a fifth of that difference. A second search, twice as hard and from another seed, ended over 0.05 eV a cell above or below the first in 3 of 78 plain overlayers, and in 33 of 76 rebuilt layers. Those 33 differed by a median 3% of the mean reaction energy (0.04 eV), and four by over 10%. On the same structures and one k-point, VASP differed from our DFT code by a mean 0.7% in both 173 reaction energies (0.01 eV) and 100 removal energies (0.03 eV).", "lowest_structure_in_r²SCAN+rVV10": "The added atoms lie on the surface, and break none of its back bonds.", "reaction_energies_eV (negative is downhill)": [{"reaction": "1/2 Cl₂(g) → Cl(surface)", "mean_from_the_starting_surface": {"r²SCAN+rVV10": -2.22, "RPBE": -1.51, "rev-vdW-DF2": -1.99}, "methods_on_its_sign": "they agree", "mean_from_4_to_8_in_the_cell": {"r²SCAN+rVV10": -2.29, "RPBE": -1.54, "rev-vdW-DF2": -2.06}}, {"reaction": "Cl(g) → Cl(surface)", "mean_from_the_starting_surface": {"r²SCAN+rVV10": -3.53, "RPBE": -2.81, "rev-vdW-DF2": -3.41}, "methods_on_its_sign": "they agree"}, {"reaction": "HCl(g) → Cl(surface) + 1/2 H₂(g)", "mean_from_the_starting_surface": {"r²SCAN+rVV10": -1.26, "RPBE": -0.61, "rev-vdW-DF2": -1.13}, "methods_on_its_sign": "they agree"}], "taking_off_an_atom": {"about": "The energy to take one atom of the surface into the gas, alone or with ligands from within 5 Å. PET-MAD-S ranked up to 12 unlike atoms that have enough within that reach, mostly with only their own and the nearest others, and DFT relaxed what the easiest of those left behind. That had no further search, so each value is an upper bound on its reaction's energy in this cell. A lone atom was taken from a modified site. Bonds and moves are net changes, since a like atom can drop into the hole. Only these products were tried.", "from_this_surface": [{"leaves_as": "Ni(g)", "its_unpaired_electrons_in_r²SCAN+rVV10": 2, "energy_eV": {"r²SCAN+rVV10": 5.23, "RPBE": 4.53, "rev-vdW-DF2": 5.33}, "methods_on_the_sign": "they agree", "bonds_cut": {"Ni–Ni": 1, "Al–Ni": 6, "Ni–Cl": 1}, "atoms_tried": 1, "largest_move_of_the_rest_Å": 0.33}, {"leaves_as": "NiCl₂(g)", "its_unpaired_electrons_in_r²SCAN+rVV10": 2, "energy_eV": {"r²SCAN+rVV10": 4.25, "RPBE": 2.67, "rev-vdW-DF2": 4.39}, "methods_on_the_sign": "they agree", "bonds_cut": {"Ni–Ni": 1, "Al–Ni": 6, "Al–Cl": 4, "Ni–Cl": 1}, "net_bonds_gained_by_the_rest": {"Al–Cl": -2}, "its_ligands": "It had 1 of its 2 ligands, and took 1 from other atoms.", "atoms_tried": 1, "largest_move_of_the_rest_Å": 1.23}, {"leaves_as": "AlCl₃(g)", "its_unpaired_electrons_in_r²SCAN+rVV10": 0, "energy_eV": {"r²SCAN+rVV10": 3.13, "RPBE": 0.86, "rev-vdW-DF2": 2.66}, "methods_on_the_sign": "they agree", "bonds_cut": {"Al–Ni": 6, "Ni–Cl": 3, "Al–Cl": 4}, "net_bonds_gained_by_the_rest": {"Ni–Cl": 2, "Al–Cl": -5}, "its_ligands": "It had 2 of its 3 ligands, and took 1 from other atoms.", "atoms_tried": 1, "largest_move_of_the_rest_Å": 1.57}], "from_the_starting_surface": [{"leaves_as": "Ni(g)", "its_unpaired_electrons_in_r²SCAN+rVV10": 2, "energy_eV": {"r²SCAN+rVV10": 5.87, "RPBE": 5.21, "rev-vdW-DF2": 5.91}, "methods_on_the_sign": "they agree", "bonds_cut": {"Al–Ni": 6}, "atoms_tried": 1, "largest_move_of_the_rest_Å": 0.11}]}, "the_modified_layer": {"about": "All in r²SCAN+rVV10, as means over each group. For the surface's own atoms, two numbers are the values before and after the modification. Bonds are judged by distance. A back bond joins two of the starting surface's atoms, other than H and terminal groups, and counts as broken once it's 25% longer or another atom has gone into it. ICOHP (more negative for a stronger covalent bond, and not a bond energy) and the bond order ICOBI come from our DFT code's own, still provisional projection, and compare only between bonds of the same elements. Bader's charges are left out where their basins are in doubt. Löwdin's depend on the projection, and show only trends.", "added_atoms": [{"atoms": "8 Cl, bonded to 2 Al and 1 Ni", "height_over_those_Å": 1.87, "Bader_charge_e": -0.76, "Löwdin_charge_e": -0.19, "Cl–Ni": {"length_Å": 2.34, "ICOHP_eV": -1.14, "ICOBI": 0.18}, "Cl–Al": {"length_Å": 2.482, "ICOHP_eV": -2.95, "ICOBI": 0.37}}], "lowest_and_highest_added_atom_over_the_starting_top_Å": [1.8, 1.8], "mean_distance_to_the_nearest_like_added_atom_Å": {"Cl": 3.47}, "the_surface's_atoms": [{"atoms": "8 Al, bonded to 2 Cl of the added atoms", "rise_Å": 0.03, "Bader_charge_e": [1.51, 2.02], "change_of_Löwdin_charge_e": 0.25, "back_bonds_an_atom": {"before": 6.0, "kept": 6.0}, "kept_back_bonds": {"to": "Ni", "length_Å": [2.508, 2.498], "ICOHP_eV": [-1.42, -1.31], "ICOBI": [0.242, 0.208]}}, {"atoms": "8 Ni, bonded to 1 Cl of the added atoms", "rise_Å": -0.08, "Bader_charge_e": [-1.81, -1.55], "change_of_Löwdin_charge_e": 0.0, "back_bonds_an_atom": {"before": 6.0, "kept": 6.0, "new": {"Ni": 1.0}}, "kept_back_bonds": {"to": "Al", "length_Å": [2.448, 2.448], "ICOHP_eV": [-1.56, -1.46], "ICOBI": [0.263, 0.231]}}], "broken_back_bonds_in_the_cell": 0}, "levels_eV": {"work_function_before_and_after": {"r²SCAN+rVV10": [4.87, 4.87], "RPBE": [4.62, 4.66], "rev-vdW-DF2": [4.89, 4.97]}, "its_change": {"r²SCAN+rVV10": 0.0, "RPBE": 0.04, "rev-vdW-DF2": 0.08}}, "other_structures": {"others_that_r²SCAN+rVV10_relaxed_to_within_0.01_to_0.2_eV_a_cell": 2, "some_with_other_sites_or_bonds (which needn't be the next lowest)": [{"r²SCAN+rVV10_energy_above_this_one_eV_a_cell": 0.09, "added_atoms": "5 Cl bonded to 1 Al and 1 Ni; 2 Cl bonded to 2 Al; 1 Cl bonded to 1 Al. Broken bonds of the surface's own: 9. New ones: 4."}]}, "structure": {"about": "Relaxed in r²SCAN+rVV10, in Cartesian Å, and without its 32 deepest atoms.", "cell": [[11.43, 0.0, 0.0], [-5.715, 8.082, 0.0], [0.0, 0.0, 26.0]], "added": ["Cl -2.87 5.07 9.94", "Cl 5.71 3.01 9.94", "Cl 2.85 1.03 9.94", "Cl 5.71 7.05 9.94", "Cl 8.56 1.03 9.94", "Cl 2.85 5.08 9.94", "Cl -0.01 7.05 9.94", "Cl -0.01 3.01 9.94"], "others": ["Al 4.29 2.02 8.17", "Al -4.29 6.06 8.16", "Al 7.14 2.02 8.16", "Al -1.43 6.06 8.16", "Al 1.43 6.06 8.16", "Al 1.43 2.02 8.16", "Al 4.29 6.06 8.16", "Al -1.43 2.02 8.16", "Ni 8.57 4.00 7.86", "Ni 5.71 4.08 7.86", "Ni -2.86 8.04 7.86", "Ni 2.86 4.00 7.86", "Ni 5.71 0.04 7.86", "Ni 2.86 8.04 7.86", "Ni 0.00 0.04 7.86", "Ni 0.00 4.08 7.86", "Ni 2.86 2.03 6.11", "Ni 5.71 2.01 6.11", "Ni -2.86 6.08 6.11", "Ni 0.00 6.05 6.11", "Ni 2.86 6.08 6.11", "Ni 8.57 2.03 6.10", "Ni 5.72 6.05 6.10", "Ni 0.00 2.01 6.10", "Al 7.14 4.04 5.99", "Al 4.29 0.00 5.99", "Al 1.43 4.04 5.99", "Al 4.29 4.04 5.99", "Al 10.00 0.00 5.99", "Al 7.14 0.00 5.98", "Al 1.43 0.00 5.98", "Al -1.43 4.04 5.98"]}, "run_times": ["r²SCAN+rVV10 relaxation of the starting surface in our DFT code, with other functionals' single points (64 atoms): 1,199 s on 16 vCPUs (AMD EPYC).", "r²SCAN+rVV10 relaxations of a gas in our DFT code, with other functionals' single points, 7 runs (1 to 4 atoms): 29 to 1,291 s each on 8 vCPUs (AMD EPYC).", "relaxations with the treatment undone, on the learned potential PET-MAD-S (1.6): 23 s on 32 vCPUs (AMD EPYC 9755).", "r²SCAN+rVV10 relaxations of the surfaces that products leave behind, in our DFT code, with other functionals' single points, 2 runs (63 to 68 atoms): 813 to 1,948 s each on 32 vCPUs (Intel Xeon).", "basin hopping on the learned potentials PET-MAD-XS and PET-MAD-S (1.6), 2 runs (72 atoms): 643 to 1,315 s each on 16 vCPUs (AMD EPYC, Intel Xeon).", "r²SCAN+rVV10 relaxations of a coverage's candidates in our DFT code, with other functionals' single points, 2 runs (72 atoms): 1,872 to 1,966 s each on 32 vCPUs (AMD EPYC, Intel Xeon).", "relaxations with a learned potential, and not DFT, 2 runs (72 atoms): 1 to 2 s each on one shared H100."]}